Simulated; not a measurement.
{"formula": "K2SeBr4", "space_group": "I4/mmm", "property": "band gap", "method": {"name": "HSE06, without phonons or spin–orbit coupling, but for the values that name the coupling", "program": "dft", "known_error": "In our tests on 150 semiconductors to which it gave 1 to 4 eV, HSE06 missed the measured gap by 0.3 eV on average, and was up to about 1 eV too narrow in ionic ones."}, "notes": ["HSE06's band edges were sought on its k-mesh, at points where the ground state's bands lie at or near their edges, and where its own levels pointed to a narrower gap. So a place that symmetry doesn't fix is usually taken from those bands, and is only rough.", "Coordinates of k are in the reciprocal axes of the conventional cell."], "structure": {"cell": {"a": 7.454, "c": 8.391}, "sites": [["K", "4d", 0, 0.5, 0.25], ["Se", "2a", 0, 0, 0], ["Br", "8h", 0.2476, 0.2476, 0]], "relaxed_in": "r²SCAN+rVV10", "starting_structure": "a calculated one from the Alexandria database"}, "values": {"band_gap_eV": 2.77, "gap_type": "indirect", "valence_top_at": "zone-boundary point k = (0.5, 0.5, 0.5)", "conduction_bottom_at": "near k = (0.51, 0, 0.01)", "least_direct_gap_eV": 2.87, "least_direct_gap_at": "near k = (0.51, 0, 0.01)", "band_gap_with_spin_orbit_eV": 2.77}, "ground_state": {"method": "r²SCAN+rVV10", "program": "dft", "energy_above_hull_meV_per_atom": 33, "band_gap_eV": 1.96, "magnetic_order": "none"}, "notes_on_the_results": {"notes": ["Spin–orbit coupling doesn't change the gap in r²SCAN on this structure, and so is taken not to change HSE06's."]}, "run_times": {"this_property": ["HSE06 single point with band energies (7 atoms, 45 k-points, bands at 5 k-points): 8 s on 16 vCPUs (AMD EPYC).", "r²SCAN single point, 2 runs (7 atoms): 4 s (45 k-points) and 6 s (192 k-points) on 4 vCPUs (AMD EPYC).", "r²SCAN single point with band energies, 3 runs (7 atoms, 45 k-points): from 5 s (bands at 15 k-points) to 8 s (bands at 28 k-points) on 4 vCPUs, summing to 20 s.", "r²SCAN+SOC single point with band energies (7 atoms, 45 k-points, with a search for the band edges over many further k-points): 6 s on 16 vCPUs (AMD EPYC).", "Together these used 5.7 vCPU-minutes.", "Of these, the runs added for a study of the band edges with spin–orbit coupling (methods run: r²SCAN, r²SCAN+SOC) used 3.6 vCPU-minutes.", "A calculation may also rest on runs that weren't added for it."]}}